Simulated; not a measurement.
{"formula": "NbMnB3", "space_group": "Cmcm", "property": "plasma frequency and Fermi velocity", "method": {"name": "r²SCAN", "program": "The DFT code and BoltzTraP2 26.3.1", "known_error": "In our tests on 28 metals, its plasma frequencies missed the measured ones by 13% in the median and were mostly too high, most of all in the magnets Fe and FeSn, at 1.7 and 2.6 times the measured."}, "notes": ["BoltzTraP2 interpolated the bands from 567 irreducible k-points. The sums over the Fermi surface are at 300 K, without spin–orbit coupling. The plasma frequency is Drude's, unscreened. All electrons are taken to have one mean free path λ, which isn't calculated. Correlations that make electrons heavier are left out.", "These are the figures of the magnetic order that is given, and can change much with that order.", "The remaining notes are on the crystal's structure and ground state.", "r²SCAN can give a metal moments that are too large, or that the real one lacks, and can choose the wrong order."], "structure": {"cell": {"a": 3.209, "b": 18.317, "c": 3.054}, "sites": [["Nb", "4c", 0, 0.0738, 0.25], ["Mn", "4c", 0, 0.7941, 0.25], ["B", "4c", 0, 0.3747, 0.25], ["B", "4c", 0, 0.4752, 0.25], ["B", "4c", 0, 0.677, 0.25]], "relaxed_in": "r²SCAN", "starting_structure": "a calculated one from the Open Quantum Materials Database"}, "values": {"plasma_frequency_eV": 3.85, "rms_fermi_velocity_1e5_m_per_s": 4.27, "resistivity_times_mean_free_path_1e-16_ohm_m2": 15.4, "lowest_plasma_frequency_eV": 2.81, "highest_plasma_frequency_eV": 4.8, "resistivity_times_mean_free_path_along_best_axis_1e-16_ohm_m2": 9.88, "resistivity_times_mean_free_path_along_worst_axis_1e-16_ohm_m2": 30.8}, "ground_state": {"method": "r²SCAN", "program": "dft", "energy_above_hull_meV_per_atom": 3, "magnetic_order": "antiferromagnetic"}, "notes_on_the_results": {"notes": ["The plasma frequency is 4.80 eV along c, 3.66 along a and 2.81 along b, with a root mean square of 3.85. On their own k-mesh, these sums have 0.28 states per eV and atom at the Fermi level.", "The resistivity times λ is 9.88 × 10⁻¹⁶ Ω m² along c, 16.5 along a and 30.8 along b, with a harmonic mean of 15.4."]}, "run_times": {"this_property": ["r²SCAN single point with band energies, 5 runs (20 atoms, 480 k-points, spin-polarised): from 26 s (bands at 100 k-points) to 51 s (bands at 320 k-points) on 16 vCPUs (AMD EPYC), summing to 3.4 min.", "BoltzTraP2, band interpolation and Boltzmann transport, 3 runs (20 atoms, 14 bands): from 5 s (100 irreducible k-points) to 7 s (567 irreducible k-points) on 4 vCPUs (AMD EPYC), summing to 18 s.", "Together these used 55 vCPU-minutes."]}}